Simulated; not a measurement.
{"material": "amorphous Ta₀.₈La₀.₂O₂.₃ on GaN", "family": "amorphous insulators on GaN and silicon carbide", "design": {"channel": "GaN", "host": "Ta", "guest": "La", "share": 0.2, "nitrogen": 0}, "what": "one periodic stack of amorphous Ta₀.₈La₀.₂O₂.₃ and GaN(0001), with two interfaces", "formula": "Ga120La6Ta24H18N120O78", "method": "Quenched from the melt with the learned potential PET-MAD, and partly relaxed in r²SCAN with the channel's inner planes held. The barriers use this stack's line-up, HSE06 edges for the channel, and dielectric-dependent PBE0 edges for the vibrating glass. The channel is two mirrored halves, whose backs are capped with hydrogen and face each other across a gap.", "check_against_measurements": {"summary": "Barriers for holes were compared with 18 photoemission values from three groups, mostly of simple oxides on GaN. A change of insulator within one group's values was 0.63 eV off, against 1.03 eV for predicting no change, but among the metal oxides alone it was hardly better than predicting no change. Barriers for electrons failed the same check (1.6 eV off, no better than no change), and oxynitrides, the interface's own dipole and the other properties are unchecked.", "properties": {"barrier for holes": {"bar": "missed, with an error in a change of 0.63 eV, where 0.5 was allowed and predicting no change gives 1.03", "least_change_taken_as_resolved": "0.65 eV"}}, "failed": {"barrier for electrons": "an error in a change of 1.63 eV, against a bar of 0.50 and 1.60 for predicting no change"}}, "known_limit": "Against 12 measured cases on GaN and SiC, ten of this method's conduction edges were within about 0.8 eV, as often high as low. MgO's was about 3 eV too low, and that of an oxide of Al and Ti 1.5 eV too high. So a change in the barrier for electrons between insulators was no better than predicting none.", "caveats": ["By our own rule, a cell is partly crystallised if its cations' strongest Bragg peak is over half a perfect crystal's. Glassy ones have 0.15 to 0.4 of it, and some lie between.", "The hybrid's gaps of these glasses can miss those of real films by about 2 eV either way. Silica's is 9.9 eV against a measured 8.9 (Afanas'ev and Stesmans, 2000), and MgO's barriers on GaN are 2.3 eV for holes and 0.1 for electrons, against a measured 1.2 and 2.8 (Supardan and colleagues, 2019)."], "against_photoemission": "This very pair wasn't compared. In the check's Ta₂O₅ on GaN, the insulator's conduction edge over the channel's valence edge is 0.78 eV above one group's measured value, and the barrier for holes is 0.44 eV above one group's measured value. This design may miss by another amount.", "quench_ps": 13.8, "partly_crystallised": false, "strongest_bragg_peak_of_the_cations": 0.318, "barriers_ev": {"electrons": 1.706, "holes": 0.829}, "r2scan_gap_at_one_k_point_ev": 2.382, "largest_force_left_ev_angstrom": 0.09, "structure_from_learned_potential": {"lattice_angstrom": [[9.567, 5.524, 0.0], [-9.567, 5.524, 0.0], [0.0, 0.0, 45.399]], "sites_fractional": [["Ga", 0.0061, 0.5004, 0.6188], ["Ga", 0.1665, 0.8296, 0.6188], ["Ga", 0.9964, 0.9944, 0.6183], ["Ga", 0.1635, 0.3325, 0.6105], ["Ga", 0.3386, 0.6715, 0.6144], ["Ga", 0.3325, 0.1668, 0.6182], ["Ga", 0.4982, 0.4988, 0.6169], ["Ga", 0.6659, 0.8306, 0.6189], ["Ga", 0.4973, 0.0024, 0.6174], ["Ga", 0.6707, 0.3353, 0.6181], ["Ga", 0.8336, 0.6646, 0.6233], ["Ga", 0.8223, 0.1621, 0.6206], ["N", 0.1684, 0.6667, 0.6026], ["N", 0.3278, 0.9988, 0.6039], ["N", 0.1628, 0.1638, 0.6037], ["N", 0.3303, 0.499, 0.602], ["N", 0.506, 0.8401, 0.6029], ["N", 0.5002, 0.3323, 0.6046], ["N", 0.67, 0.6646, 0.6048], ["N", 0.8328, 0.9998, 0.6054], ["N", 0.6644, 0.1674, 0.603], ["N", 0.8393, 0.5039, 0.6058], ["N", 0.9977, 0.8284, 0.6056], ["N", 0.9927, 0.327, 0.6045], ["Ga", 0.1664, 0.6669, 0.5603], ["Ga", 0.3324, 0.9992, 0.5609], ["Ga", 0.1661, 0.1644, 0.56], ["Ga", 0.3344, 0.5011, 0.5592], ["Ga", 0.5021, 0.8355, 0.5603], ["Ga", 0.5004, 0.3329, 0.5611], ["Ga", 0.6688, 0.6672, 0.5616], ["Ga", 0.833, 0.0003, 0.5617], ["Ga", 0.6665, 0.1668, 0.5608], ["Ga", 0.8343, 0.5017, 0.562], ["Ga", 0.9991, 0.8313, 0.5618], ["Ga", 0.9966, 0.3323, 0.5605], ["N", 0.0, 0.5, 0.5467], ["N", 0.1667, 0.8333, 0.5467], ["N", 0.0, 0.0, 0.5467], ["N", 0.1667, 0.3333, 0.5467], ["N", 0.3333, 0.6667, 0.5467], ["N", 0.3333, 0.1667, 0.5467], ["N", 0.5, 0.5, 0.5467], ["N", 0.6667, 0.8333, 0.5467], ["N", 0.5, 0.0, 0.5467], ["N", 0.6667, 0.3333, 0.5467], ["N", 0.8333, 0.6667, 0.5467], ["N", 0.8333, 0.1667, 0.5467], ["Ga", 0.0, 0.5, 0.5036], ["Ga", 0.1667, 0.8333, 0.5036], ["Ga", 0.0, 0.0, 0.5036], ["Ga", 0.1667, 0.3333, 0.5036], ["Ga", 0.3333, 0.6667, 0.5036], ["Ga", 0.3333, 0.1667, 0.5036], ["Ga", 0.5, 0.5, 0.5036], ["Ga", 0.6667, 0.8333, 0.5036], ["Ga", 0.5, 0.0, 0.5036], ["Ga", 0.6667, 0.3333, 0.5036], ["Ga", 0.8333, 0.6667, 0.5036], ["Ga", 0.8333, 0.1667, 0.5036], ["N", 0.1667, 0.6667, 0.4895], ["N", 0.3333, 1.0, 0.4895], ["N", 0.1667, 0.1667, 0.4895], ["N", 0.3333, 0.5, 0.4895], ["N", 0.5, 0.8333, 0.4895], ["N", 0.5, 0.3333, 0.4895], ["N", 0.6667, 0.6667, 0.4895], ["N", 0.8333, 1.0, 0.4895], ["N", 0.6667, 0.1667, 0.4895], ["N", 0.8333, 0.5, 0.4895], ["N", 0.0, 0.8333, 0.4895], ["N", 1.0, 0.3333, 0.4895], ["Ga", 0.1667, 0.6667, 0.4464], ["Ga", 0.3333, 1.0, 0.4464], ["Ga", 0.1667, 0.1667, 0.4464], ["Ga", 0.3333, 0.5, 0.4464], ["Ga", 0.5, 0.8333, 0.4464], ["Ga", 0.5, 0.3333, 0.4464], ["Ga", 0.6667, 0.6667, 0.4464], ["Ga", 0.8333, 1.0, 0.4464], ["Ga", 0.6667, 0.1667, 0.4464], ["Ga", 0.8333, 0.5, 0.4464], ["Ga", 0.0, 0.8333, 0.4464], ["Ga", 1.0, 0.3333, 0.4464], ["N", 0.0, 0.5, 0.4323], ["N", 0.1667, 0.8333, 0.4323], ["N", 0.0, 0.0, 0.4323], ["N", 0.1667, 0.3333, 0.4323], ["N", 0.3333, 0.6667, 0.4323], ["N", 0.3333, 0.1667, 0.4323], ["N", 0.5, 0.5, 0.4323], ["N", 0.6667, 0.8333, 0.4323], ["N", 0.5, 0.0, 0.4323], ["N", 0.6667, 0.3333, 0.4323], ["N", 0.8333, 0.6667, 0.4323], ["N", 0.8333, 0.1667, 0.4323], ["Ga", 0.0, 0.5, 0.3892], ["Ga", 0.1667, 0.8333, 0.3892], ["Ga", 0.0, 0.0, 0.3892], ["Ga", 0.1667, 0.3333, 0.3892], ["Ga", 0.3333, 0.6667, 0.3892], ["Ga", 0.3333, 0.1667, 0.3892], ["Ga", 0.5, 0.5, 0.3892], ["Ga", 0.6667, 0.8333, 0.3892], ["Ga", 0.5, 0.0, 0.3892], ["Ga", 0.6667, 0.3333, 0.3892], ["Ga", 0.8333, 0.6667, 0.3892], ["Ga", 0.8333, 0.1667, 0.3892], ["N", 0.1667, 0.6667, 0.3751], ["N", 0.3333, 1.0, 0.3751], ["N", 0.1667, 0.1667, 0.3751], ["N", 0.3333, 0.5, 0.3751], ["N", 0.5, 0.8333, 0.3751], ["N", 0.5, 0.3333, 0.3751], ["N", 0.6667, 0.6667, 0.3751], ["N", 0.8333, 1.0, 0.3751], ["N", 0.6667, 0.1667, 0.3751], ["N", 0.8333, 0.5, 0.3751], ["N", 0.0, 0.8333, 0.3751], ["N", 1.0, 0.3333, 0.3751], ["H", 0.3333, 1.0, 0.3526], ["H", 0.1667, 0.1667, 0.3526], ["H", 0.3333, 0.5, 0.3526], ["H", 0.5, 0.8333, 0.3526], ["H", 0.6667, 0.6667, 0.3526], ["H", 0.6667, 0.1667, 0.3526], ["H", 0.8333, 0.5, 0.3526], ["H", 0.0, 0.8333, 0.3526], ["H", 1.0, 0.3333, 0.3526], ["Ga", 0.9996, 0.5039, 0.0009], ["Ga", 0.1702, 0.8349, 0.9997], ["Ga", 0.0006, 0.0014, 0.002], ["Ga", 0.1649, 0.335, 0.9999], ["Ga", 0.3353, 0.6683, 0.0015], ["Ga", 0.3345, 0.1658, 0.999], ["Ga", 0.4961, 0.4953, 0.9965], ["Ga", 0.6695, 0.8343, 0.9995], ["Ga", 0.5018, 0.0032, 0.0008], ["Ga", 0.6676, 0.3336, 0.0019], ["Ga", 0.8342, 0.6672, 0.0007], ["Ga", 0.8334, 0.1646, 0.0021], ["N", 0.1685, 0.6687, 0.0147], ["N", 0.3336, 0.0004, 0.0145], ["N", 0.1695, 0.1708, 0.0136], ["N", 0.3333, 0.4995, 0.0138], ["N", 0.5024, 0.8352, 0.0134], ["N", 0.4993, 0.3329, 0.0134], ["N", 0.664, 0.6634, 0.0127], ["N", 0.8324, 0.9986, 0.0157], ["N", 0.6679, 0.1665, 0.0155], ["N", 0.8338, 0.5013, 0.015], ["N", 0.0028, 0.8343, 0.0141], ["N", 0.999, 0.3354, 0.0139], ["Ga", 0.1671, 0.6673, 0.0575], ["Ga", 0.3332, 0.0002, 0.0572], ["Ga", 0.1677, 0.1677, 0.0569], ["Ga", 0.3339, 0.4996, 0.0568], ["Ga", 0.5008, 0.8339, 0.057], ["Ga", 0.4995, 0.3336, 0.0566], ["Ga", 0.6657, 0.6656, 0.0563], ["Ga", 0.8327, 0.9994, 0.0579], ["Ga", 0.6667, 0.1665, 0.0578], ["Ga", 0.8336, 0.5002, 0.0576], ["Ga", 0.0007, 0.8333, 0.0572], ["Ga", 0.0002, 0.3338, 0.0573], ["N", 0.0, 0.5, 0.0713], ["N", 0.1667, 0.8333, 0.0713], ["N", 0.0, 0.0, 0.0713], ["N", 0.1667, 0.3333, 0.0713], ["N", 0.3333, 0.6667, 0.0713], ["N", 0.3333, 0.1667, 0.0713], ["N", 0.5, 0.5, 0.0713], ["N", 0.6667, 0.8333, 0.0713], ["N", 0.5, 0.0, 0.0713], ["N", 0.6667, 0.3333, 0.0713], ["N", 0.8333, 0.6667, 0.0713], ["N", 0.8333, 0.1667, 0.0713], ["Ga", 0.0, 0.5, 0.1144], ["Ga", 0.1667, 0.8333, 0.1144], ["Ga", 0.0, 0.0, 0.1144], ["Ga", 0.1667, 0.3333, 0.1144], ["Ga", 0.3333, 0.6667, 0.1144], ["Ga", 0.3333, 0.1667, 0.1144], ["Ga", 0.5, 0.5, 0.1144], ["Ga", 0.6667, 0.8333, 0.1144], ["Ga", 0.5, 0.0, 0.1144], ["Ga", 0.6667, 0.3333, 0.1144], ["Ga", 0.8333, 0.6667, 0.1144], ["Ga", 0.8333, 0.1667, 0.1144], ["N", 0.1667, 0.6667, 0.1285], ["N", 0.3333, 1.0, 0.1285], ["N", 0.1667, 0.1667, 0.1285], ["N", 0.3333, 0.5, 0.1285], ["N", 0.5, 0.8333, 0.1285], ["N", 0.5, 0.3333, 0.1285], ["N", 0.6667, 0.6667, 0.1285], ["N", 0.8333, 1.0, 0.1285], ["N", 0.6667, 0.1667, 0.1285], ["N", 0.8333, 0.5, 0.1285], ["N", 0.0, 0.8333, 0.1285], ["N", 1.0, 0.3333, 0.1285], ["Ga", 0.1667, 0.6667, 0.1716], ["Ga", 0.3333, 1.0, 0.1716], ["Ga", 0.1667, 0.1667, 0.1716], ["Ga", 0.3333, 0.5, 0.1716], ["Ga", 0.5, 0.8333, 0.1716], ["Ga", 0.5, 0.3333, 0.1716], ["Ga", 0.6667, 0.6667, 0.1716], ["Ga", 0.8333, 1.0, 0.1716], ["Ga", 0.6667, 0.1667, 0.1716], ["Ga", 0.8333, 0.5, 0.1716], ["Ga", 0.0, 0.8333, 0.1716], ["Ga", 1.0, 0.3333, 0.1716], ["N", 0.0, 0.5, 0.1857], ["N", 0.1667, 0.8333, 0.1857], ["N", 0.0, 0.0, 0.1857], ["N", 0.1667, 0.3333, 0.1857], ["N", 0.3333, 0.6667, 0.1857], ["N", 0.3333, 0.1667, 0.1857], ["N", 0.5, 0.5, 0.1857], ["N", 0.6667, 0.8333, 0.1857], ["N", 0.5, 0.0, 0.1857], ["N", 0.6667, 0.3333, 0.1857], ["N", 0.8333, 0.6667, 0.1857], ["N", 0.8333, 0.1667, 0.1857], ["Ga", 0.0, 0.5, 0.2288], ["Ga", 0.1667, 0.8333, 0.2288], ["Ga", 0.0, 0.0, 0.2288], ["Ga", 0.1667, 0.3333, 0.2288], ["Ga", 0.3333, 0.6667, 0.2288], ["Ga", 0.3333, 0.1667, 0.2288], ["Ga", 0.5, 0.5, 0.2288], ["Ga", 0.6667, 0.8333, 0.2288], ["Ga", 0.5, 0.0, 0.2288], ["Ga", 0.6667, 0.3333, 0.2288], ["Ga", 0.8333, 0.6667, 0.2288], ["Ga", 0.8333, 0.1667, 0.2288], ["N", 0.1667, 0.6667, 0.2429], ["N", 0.3333, 1.0, 0.2429], ["N", 0.1667, 0.1667, 0.2429], ["N", 0.3333, 0.5, 0.2429], ["N", 0.5, 0.8333, 0.2429], ["N", 0.5, 0.3333, 0.2429], ["N", 0.6667, 0.6667, 0.2429], ["N", 0.8333, 1.0, 0.2429], ["N", 0.6667, 0.1667, 0.2429], ["N", 0.8333, 0.5, 0.2429], ["N", 0.0, 0.8333, 0.2429], ["N", 1.0, 0.3333, 0.2429], ["H", 0.3333, 1.0, 0.2654], ["H", 0.1667, 0.1667, 0.2654], ["H", 0.3333, 0.5, 0.2654], ["H", 0.5, 0.8333, 0.2654], ["H", 0.6667, 0.6667, 0.2654], ["H", 0.6667, 0.1667, 0.2654], ["H", 0.8333, 0.5, 0.2654], ["H", 0.0, 0.8333, 0.2654], ["H", 1.0, 0.3333, 0.2654], ["O", 0.8471, 0.2765, 0.8017], ["O", 0.0861, 0.513, 0.794], ["Ta", 0.8889, 0.823, 0.7647], ["Ta", 0.5981, 0.1794, 0.682], ["O", 0.5337, 0.739, 0.8241], ["Ta", 0.5489, 0.9662, 0.886], ["O", 0.0106, 0.0844, 0.9074], ["O", 0.1736, 0.7343, 0.7682], ["O", 0.2136, 0.4717, 0.8447], ["O", 0.4691, 0.742, 0.7636], ["O", 0.4018, 0.2142, 0.8437], ["Ta", 0.4978, 0.6595, 0.6817], ["O", 0.5059, 0.7773, 0.8881], ["O", 0.298, 0.1771, 0.6577], ["O", 0.6923, 0.3388, 0.6582], ["O", 0.8272, 0.3251, 0.9117], ["O", 0.2407, 0.7977, 0.8269], ["O", 0.9982, 0.9742, 0.6597], ["O", 0.5072, 0.0332, 0.9603], ["Ta", 0.8741, 0.1577, 0.7791], ["O", 0.9562, 0.7381, 0.7945], ["O", 0.8609, 0.664, 0.9606], ["O", 0.3298, 0.658, 0.96], ["O", 0.2249, 0.0106, 0.8076], ["O", 0.1006, 0.8418, 0.8643], ["La", 0.8096, 0.0155, 0.6947], ["O", 0.6773, 0.9914, 0.855], ["Ta", 0.5227, 0.9125, 0.7401], ["Ta", 0.0445, 0.379, 0.826], ["Ta", 0.9885, 0.6733, 0.9331], ["O", 0.9332, 0.3131, 0.8618], ["O", 0.3534, 0.859, 0.9101], ["O", 0.0081, 0.5576, 0.8436], ["Ta", 0.5176, 0.3821, 0.7356], ["O", 0.1707, 0.7981, 0.6589], ["O", 0.4785, 0.2715, 0.7675], ["O", 0.3842, 0.9555, 0.7529], ["Ta", 0.8465, 0.9887, 0.9351], ["Ta", 0.5144, 0.6222, 0.7886], ["O", 0.0468, 0.8484, 0.9169], ["O", 0.0024, 0.0096, 0.7663], ["O", 0.1483, 0.3539, 0.9582], ["Ta", 0.9981, 0.9261, 0.8828], ["O", 0.6966, 0.0181, 0.7617], ["Ta", 0.1544, 0.0793, 0.6844], ["La", 0.1917, 0.4736, 0.7452], ["O", 0.7345, 0.4756, 0.7221], ["O", 0.3349, 0.4725, 0.7857], ["Ta", 0.1833, 0.521, 0.9389], ["O", 0.3144, 0.5778, 0.7006], ["Ta", 0.7974, 0.6481, 0.706], ["O", 0.1889, 0.8362, 0.9583], ["O", 0.8368, 0.6609, 0.6656], ["O", 0.8009, 0.8139, 0.7265], ["Ta", 0.2604, 0.0006, 0.8463], ["Ta", 0.2054, 0.6645, 0.6778], ["Ta", 0.0853, 0.6819, 0.8052], ["O", 0.1095, 0.6336, 0.7146], ["Ta", 0.7249, 0.8777, 0.8317], ["O", 0.7789, 0.143, 0.66], ["La", 0.2487, 0.2012, 0.7818], ["O", 0.818, 0.1442, 0.9611], ["O", 0.291, 0.0752, 0.9036], ["O", 0.0881, 0.5779, 0.9068], ["O", 0.4248, 0.9818, 0.8589], ["O", 0.3739, 0.7098, 0.6541], ["O", 0.5728, 0.8254, 0.7096], ["O", 0.4646, 0.5181, 0.6548], ["O", 0.6901, 0.3229, 0.9622], ["O", 0.9708, 0.7441, 0.7345], ["O", 0.5515, 0.5073, 0.8235], ["La", 0.2728, 0.2637, 0.9206], ["O", 0.0741, 0.5085, 0.6565], ["O", 0.3231, 0.1416, 0.9586], ["O", 0.4713, 0.4768, 0.9565], ["O", 0.8516, 0.0306, 0.8115], ["O", 0.0813, 0.1773, 0.6998], ["O", 0.3441, 0.835, 0.7071], ["O", 0.4793, 0.042, 0.6565], ["O", 0.9822, 0.0139, 0.9627], ["O", 0.0262, 0.5382, 0.96], ["O", 0.4992, 0.2407, 0.7053], ["O", 0.3354, 0.3523, 0.7344], ["O", 0.5954, 0.5543, 0.7612], ["Ta", 0.3397, 0.9926, 0.9339], ["Ta", 0.5416, 0.3904, 0.8529], ["O", 0.7145, 0.3912, 0.8587], ["O", 0.687, 0.8412, 0.9589], ["O", 0.1876, 0.985, 0.7158], ["O", 0.8409, 0.8385, 0.8553], ["Ta", 0.6963, 0.1924, 0.9377], ["La", 0.5679, 0.6472, 0.9217], ["La", 0.2728, 0.6752, 0.8681], ["O", 0.7102, 0.0334, 0.9142], ["O", 0.0716, 0.2541, 0.8023], ["O", 0.5976, 0.5865, 0.704], ["O", 0.1349, 0.0766, 0.8597], ["Ta", 0.8867, 0.4462, 0.8775], ["O", 0.8071, 0.8363, 0.9103], ["O", 0.4935, 0.4344, 0.8888], ["O", 0.2854, 0.5007, 0.9087], ["Ta", 0.2031, 0.83, 0.732], ["O", 0.8602, 0.5814, 0.9023], ["O", 0.6414, 0.0867, 0.7125], ["O", 0.6595, 0.8125, 0.6593], ["O", 0.9814, 0.2619, 0.7471], ["O", 0.736, 0.7826, 0.7914], ["O", 0.5423, 0.1231, 0.9099]]}, "structure_after_r2scan": {"lattice_angstrom": [[9.567, 5.524, 0.0], [-9.567, 5.524, 0.0], [0.0, 0.0, 45.399]], "sites_fractional": [["Ga", 0.0074, 0.5012, 0.6192], ["Ga", 0.1675, 0.83, 0.6189], ["Ga", 0.9991, 0.9983, 0.6192], ["Ga", 0.1659, 0.3351, 0.6115], ["Ga", 0.3394, 0.6726, 0.6152], ["Ga", 0.3355, 0.1682, 0.6176], ["Ga", 0.4993, 0.4998, 0.6169], ["Ga", 0.6667, 0.8306, 0.6193], ["Ga", 0.498, 0.0031, 0.6173], ["Ga", 0.6727, 0.3373, 0.6177], ["Ga", 0.835, 0.6659, 0.623], ["Ga", 0.823, 0.1627, 0.6213], ["N", 0.1695, 0.6671, 0.6026], ["N", 0.3289, 0.9992, 0.6036], ["N", 0.1652, 0.1662, 0.6039], ["N", 0.3317, 0.5012, 0.602], ["N", 0.507, 0.8408, 0.6031], ["N", 0.5024, 0.3342, 0.6041], ["N", 0.6712, 0.6655, 0.6046], ["N", 0.8338, 0.0008, 0.6058], ["N", 0.666, 0.1682, 0.6031], ["N", 0.8417, 0.5058, 0.6055], ["N", 0.9995, 0.8319, 0.606], ["N", 0.9937, 0.3274, 0.6049], ["Ga", 0.1666, 0.6669, 0.5605], ["Ga", 0.3324, 0.9991, 0.5609], ["Ga", 0.1661, 0.1649, 0.5603], ["Ga", 0.3342, 0.5013, 0.5594], ["Ga", 0.5021, 0.8355, 0.5606], ["Ga", 0.5008, 0.3334, 0.561], ["Ga", 0.6688, 0.6673, 0.5617], ["Ga", 0.8331, 0.0004, 0.5621], ["Ga", 0.6667, 0.1668, 0.5609], ["Ga", 0.8349, 0.5021, 0.562], ["Ga", 0.9993, 0.832, 0.5622], ["Ga", 0.9968, 0.3323, 0.5609], ["N", 0.0, 0.5, 0.5467], ["N", 0.1667, 0.8333, 0.5467], ["N", 0.0, 0.0, 0.5467], ["N", 0.1667, 0.3333, 0.5467], ["N", 0.3333, 0.6667, 0.5467], ["N", 0.3333, 0.1667, 0.5467], ["N", 0.5, 0.5, 0.5467], ["N", 0.6667, 0.8333, 0.5467], ["N", 0.5, 0.0, 0.5467], ["N", 0.6667, 0.3333, 0.5467], ["N", 0.8333, 0.6667, 0.5467], ["N", 0.8333, 0.1667, 0.5467], ["Ga", 0.0, 0.5, 0.5036], ["Ga", 0.1667, 0.8333, 0.5036], ["Ga", 0.0, 0.0, 0.5036], ["Ga", 0.1667, 0.3333, 0.5036], ["Ga", 0.3333, 0.6667, 0.5036], ["Ga", 0.3333, 0.1667, 0.5036], ["Ga", 0.5, 0.5, 0.5036], ["Ga", 0.6667, 0.8333, 0.5036], ["Ga", 0.5, 0.0, 0.5036], ["Ga", 0.6667, 0.3333, 0.5036], ["Ga", 0.8333, 0.6667, 0.5036], ["Ga", 0.8333, 0.1667, 0.5036], ["N", 0.1667, 0.6667, 0.4895], ["N", 0.3333, 1.0, 0.4895], ["N", 0.1667, 0.1667, 0.4895], ["N", 0.3333, 0.5, 0.4895], ["N", 0.5, 0.8333, 0.4895], ["N", 0.5, 0.3333, 0.4895], ["N", 0.6667, 0.6667, 0.4895], ["N", 0.8333, 1.0, 0.4895], ["N", 0.6667, 0.1667, 0.4895], ["N", 0.8333, 0.5, 0.4895], ["N", 0.0, 0.8333, 0.4895], ["N", 1.0, 0.3333, 0.4895], ["Ga", 0.1667, 0.6667, 0.4464], ["Ga", 0.3333, 1.0, 0.4464], ["Ga", 0.1667, 0.1667, 0.4464], ["Ga", 0.3333, 0.5, 0.4464], ["Ga", 0.5, 0.8333, 0.4464], ["Ga", 0.5, 0.3333, 0.4464], ["Ga", 0.6667, 0.6667, 0.4464], ["Ga", 0.8333, 1.0, 0.4464], ["Ga", 0.6667, 0.1667, 0.4464], ["Ga", 0.8333, 0.5, 0.4464], ["Ga", 0.0, 0.8333, 0.4464], ["Ga", 1.0, 0.3333, 0.4464], ["N", 0.0, 0.5, 0.4323], ["N", 0.1667, 0.8333, 0.4323], ["N", 0.0, 0.0, 0.4323], ["N", 0.1667, 0.3333, 0.4323], ["N", 0.3333, 0.6667, 0.4323], ["N", 0.3333, 0.1667, 0.4323], ["N", 0.5, 0.5, 0.4323], ["N", 0.6667, 0.8333, 0.4323], ["N", 0.5, 0.0, 0.4323], ["N", 0.6667, 0.3333, 0.4323], ["N", 0.8333, 0.6667, 0.4323], ["N", 0.8333, 0.1667, 0.4323], ["Ga", 0.0, 0.5, 0.3892], ["Ga", 0.1667, 0.8333, 0.3892], ["Ga", 0.0, 0.0, 0.3892], ["Ga", 0.1667, 0.3333, 0.3892], ["Ga", 0.3333, 0.6667, 0.3892], ["Ga", 0.3333, 0.1667, 0.3892], ["Ga", 0.5, 0.5, 0.3892], ["Ga", 0.6667, 0.8333, 0.3892], ["Ga", 0.5, 0.0, 0.3892], ["Ga", 0.6667, 0.3333, 0.3892], ["Ga", 0.8333, 0.6667, 0.3892], ["Ga", 0.8333, 0.1667, 0.3892], ["N", 0.1667, 0.6667, 0.3751], ["N", 0.3333, 1.0, 0.3751], ["N", 0.1667, 0.1667, 0.3751], ["N", 0.3333, 0.5, 0.3751], ["N", 0.5, 0.8333, 0.3751], ["N", 0.5, 0.3333, 0.3751], ["N", 0.6667, 0.6667, 0.3751], ["N", 0.8333, 1.0, 0.3751], ["N", 0.6667, 0.1667, 0.3751], ["N", 0.8333, 0.5, 0.3751], ["N", 0.0, 0.8333, 0.3751], ["N", 1.0, 0.3333, 0.3751], ["H", 0.3333, 1.0, 0.3526], ["H", 0.1667, 0.1667, 0.3526], ["H", 0.3333, 0.5, 0.3526], ["H", 0.5, 0.8333, 0.3526], ["H", 0.6667, 0.6667, 0.3526], ["H", 0.6667, 0.1667, 0.3526], ["H", 0.8333, 0.5, 0.3526], ["H", 0.0, 0.8333, 0.3526], ["H", 1.0, 0.3333, 0.3526], ["Ga", 0.9989, 0.5028, 0.0003], ["Ga", 0.1681, 0.8337, 0.9993], ["Ga", 0.999, 0.0004, 0.0014], ["Ga", 0.1641, 0.3342, 0.9994], ["Ga", 0.3336, 0.6663, 0.0006], ["Ga", 0.3332, 0.1652, 0.9984], ["Ga", 0.4961, 0.495, 0.9971], ["Ga", 0.6676, 0.832, 0.9998], ["Ga", 0.5009, 0.0025, 0.0008], ["Ga", 0.6674, 0.3327, 0.0009], ["Ga", 0.8334, 0.6661, 0.0003], ["Ga", 0.8319, 0.1633, 0.0016], ["N", 0.1675, 0.6678, 0.0142], ["N", 0.3323, 0.9995, 0.0142], ["N", 0.1681, 0.1698, 0.0133], ["N", 0.3319, 0.4985, 0.0137], ["N", 0.5003, 0.8335, 0.0133], ["N", 0.4991, 0.3313, 0.0132], ["N", 0.6643, 0.6627, 0.0131], ["N", 0.8313, 0.9978, 0.0155], ["N", 0.6674, 0.1661, 0.0153], ["N", 0.8333, 0.5002, 0.0146], ["N", 0.0016, 0.8337, 0.0138], ["N", 0.9981, 0.3343, 0.0136], ["Ga", 0.167, 0.6673, 0.0571], ["Ga", 0.3329, 0.0001, 0.057], ["Ga", 0.1676, 0.1677, 0.0567], ["Ga", 0.3335, 0.4996, 0.0567], ["Ga", 0.5003, 0.8336, 0.0568], ["Ga", 0.4995, 0.3332, 0.0564], ["Ga", 0.6659, 0.6655, 0.0564], ["Ga", 0.8327, 0.9994, 0.0577], ["Ga", 0.6667, 0.1666, 0.0576], ["Ga", 0.8334, 0.5, 0.0573], ["Ga", 0.0005, 0.8332, 0.057], ["Ga", 0.0, 0.3337, 0.057], ["N", 0.0, 0.5, 0.0713], ["N", 0.1667, 0.8333, 0.0713], ["N", 0.0, 0.0, 0.0713], ["N", 0.1667, 0.3333, 0.0713], ["N", 0.3333, 0.6667, 0.0713], ["N", 0.3333, 0.1667, 0.0713], ["N", 0.5, 0.5, 0.0713], ["N", 0.6667, 0.8333, 0.0713], ["N", 0.5, 0.0, 0.0713], ["N", 0.6667, 0.3333, 0.0713], ["N", 0.8333, 0.6667, 0.0713], ["N", 0.8333, 0.1667, 0.0713], ["Ga", 0.0, 0.5, 0.1144], ["Ga", 0.1667, 0.8333, 0.1144], ["Ga", 0.0, 0.0, 0.1144], ["Ga", 0.1667, 0.3333, 0.1144], ["Ga", 0.3333, 0.6667, 0.1144], ["Ga", 0.3333, 0.1667, 0.1144], ["Ga", 0.5, 0.5, 0.1144], ["Ga", 0.6667, 0.8333, 0.1144], ["Ga", 0.5, 0.0, 0.1144], ["Ga", 0.6667, 0.3333, 0.1144], ["Ga", 0.8333, 0.6667, 0.1144], ["Ga", 0.8333, 0.1667, 0.1144], ["N", 0.1667, 0.6667, 0.1285], ["N", 0.3333, 1.0, 0.1285], ["N", 0.1667, 0.1667, 0.1285], ["N", 0.3333, 0.5, 0.1285], ["N", 0.5, 0.8333, 0.1285], ["N", 0.5, 0.3333, 0.1285], ["N", 0.6667, 0.6667, 0.1285], ["N", 0.8333, 1.0, 0.1285], ["N", 0.6667, 0.1667, 0.1285], ["N", 0.8333, 0.5, 0.1285], ["N", 0.0, 0.8333, 0.1285], ["N", 1.0, 0.3333, 0.1285], ["Ga", 0.1667, 0.6667, 0.1716], ["Ga", 0.3333, 1.0, 0.1716], ["Ga", 0.1667, 0.1667, 0.1716], ["Ga", 0.3333, 0.5, 0.1716], ["Ga", 0.5, 0.8333, 0.1716], ["Ga", 0.5, 0.3333, 0.1716], ["Ga", 0.6667, 0.6667, 0.1716], ["Ga", 0.8333, 1.0, 0.1716], ["Ga", 0.6667, 0.1667, 0.1716], ["Ga", 0.8333, 0.5, 0.1716], ["Ga", 0.0, 0.8333, 0.1716], ["Ga", 1.0, 0.3333, 0.1716], ["N", 0.0, 0.5, 0.1857], ["N", 0.1667, 0.8333, 0.1857], ["N", 0.0, 0.0, 0.1857], ["N", 0.1667, 0.3333, 0.1857], ["N", 0.3333, 0.6667, 0.1857], ["N", 0.3333, 0.1667, 0.1857], ["N", 0.5, 0.5, 0.1857], ["N", 0.6667, 0.8333, 0.1857], ["N", 0.5, 0.0, 0.1857], ["N", 0.6667, 0.3333, 0.1857], ["N", 0.8333, 0.6667, 0.1857], ["N", 0.8333, 0.1667, 0.1857], ["Ga", 0.0, 0.5, 0.2288], ["Ga", 0.1667, 0.8333, 0.2288], ["Ga", 0.0, 0.0, 0.2288], ["Ga", 0.1667, 0.3333, 0.2288], ["Ga", 0.3333, 0.6667, 0.2288], ["Ga", 0.3333, 0.1667, 0.2288], ["Ga", 0.5, 0.5, 0.2288], ["Ga", 0.6667, 0.8333, 0.2288], ["Ga", 0.5, 0.0, 0.2288], ["Ga", 0.6667, 0.3333, 0.2288], ["Ga", 0.8333, 0.6667, 0.2288], ["Ga", 0.8333, 0.1667, 0.2288], ["N", 0.1667, 0.6667, 0.2429], ["N", 0.3333, 1.0, 0.2429], ["N", 0.1667, 0.1667, 0.2429], ["N", 0.3333, 0.5, 0.2429], ["N", 0.5, 0.8333, 0.2429], ["N", 0.5, 0.3333, 0.2429], ["N", 0.6667, 0.6667, 0.2429], ["N", 0.8333, 1.0, 0.2429], ["N", 0.6667, 0.1667, 0.2429], ["N", 0.8333, 0.5, 0.2429], ["N", 0.0, 0.8333, 0.2429], ["N", 1.0, 0.3333, 0.2429], ["H", 0.3333, 1.0, 0.2654], ["H", 0.1667, 0.1667, 0.2654], ["H", 0.3333, 0.5, 0.2654], ["H", 0.5, 0.8333, 0.2654], ["H", 0.6667, 0.6667, 0.2654], ["H", 0.6667, 0.1667, 0.2654], ["H", 0.8333, 0.5, 0.2654], ["H", 0.0, 0.8333, 0.2654], ["H", 1.0, 0.3333, 0.2654], ["O", 0.8382, 0.2634, 0.7964], ["O", 0.0631, 0.5189, 0.7912], ["Ta", 0.8673, 0.8154, 0.7646], ["Ta", 0.6064, 0.1814, 0.6808], ["O", 0.5108, 0.7248, 0.8236], ["Ta", 0.534, 0.9559, 0.8863], ["O", 0.9923, 0.0748, 0.9067], ["O", 0.1605, 0.7594, 0.7699], ["O", 0.1951, 0.4513, 0.8391], ["O", 0.4571, 0.7449, 0.7624], ["O", 0.3936, 0.2019, 0.8441], ["Ta", 0.4977, 0.6577, 0.6818], ["O", 0.4986, 0.7669, 0.8864], ["O", 0.3107, 0.1816, 0.6571], ["O", 0.6956, 0.3438, 0.6576], ["O", 0.8275, 0.3128, 0.9097], ["O", 0.2284, 0.7937, 0.8276], ["O", 0.0091, 0.0006, 0.6609], ["O", 0.5059, 0.0311, 0.9604], ["Ta", 0.8653, 0.1361, 0.7759], ["O", 0.9312, 0.732, 0.7947], ["O", 0.8592, 0.661, 0.9602], ["O", 0.3237, 0.6508, 0.9592], ["O", 0.2157, 0.0144, 0.8083], ["O", 0.0625, 0.8266, 0.8587], ["La", 0.8089, 0.0196, 0.6983], ["O", 0.6553, 0.9883, 0.8534], ["Ta", 0.5098, 0.9113, 0.7384], ["Ta", 0.0246, 0.3737, 0.8197], ["Ta", 0.9786, 0.6618, 0.9317], ["O", 0.9171, 0.3036, 0.8564], ["O", 0.3534, 0.8526, 0.9117], ["O", 0.001, 0.5533, 0.843], ["Ta", 0.5317, 0.3775, 0.7374], ["O", 0.1715, 0.7954, 0.6584], ["O", 0.5132, 0.2803, 0.7704], ["O", 0.3776, 0.9608, 0.7511], ["Ta", 0.8357, 0.9802, 0.9355], ["Ta", 0.4964, 0.6262, 0.786], ["O", 0.0352, 0.8341, 0.9137], ["O", 0.9659, 0.0024, 0.7658], ["O", 0.144, 0.3487, 0.9576], ["Ta", 0.9746, 0.9112, 0.8819], ["O", 0.6828, 0.0013, 0.7613], ["Ta", 0.1699, 0.102, 0.6847], ["La", 0.1699, 0.4031, 0.7372], ["O", 0.7416, 0.4795, 0.7232], ["O", 0.3193, 0.4755, 0.7812], ["Ta", 0.1776, 0.5143, 0.9378], ["O", 0.3095, 0.5687, 0.7001], ["Ta", 0.7986, 0.6484, 0.7052], ["O", 0.1823, 0.8345, 0.9579], ["O", 0.842, 0.6653, 0.6647], ["O", 0.7877, 0.8058, 0.7254], ["Ta", 0.2421, 0.9847, 0.8465], ["Ta", 0.2047, 0.6639, 0.6787], ["Ta", 0.0683, 0.6851, 0.8057], ["O", 0.103, 0.6366, 0.7145], ["Ta", 0.7047, 0.8745, 0.8311], ["O", 0.7782, 0.1456, 0.6609], ["La", 0.3037, 0.2465, 0.793], ["O", 0.8127, 0.1378, 0.9606], ["O", 0.2844, 0.0613, 0.9038], ["O", 0.0822, 0.5697, 0.9052], ["O", 0.4049, 0.9673, 0.8601], ["O", 0.3749, 0.7115, 0.6547], ["O", 0.5661, 0.8217, 0.7087], ["O", 0.4602, 0.5147, 0.6544], ["O", 0.69, 0.3197, 0.9613], ["O", 0.9665, 0.751, 0.7337], ["O", 0.5095, 0.4713, 0.821], ["La", 0.2489, 0.2408, 0.918], ["O", 0.074, 0.507, 0.6568], ["O", 0.3186, 0.1391, 0.9581], ["O", 0.4745, 0.4798, 0.9575], ["O", 0.8421, 0.0287, 0.8127], ["O", 0.1191, 0.2227, 0.6989], ["O", 0.3381, 0.8316, 0.7071], ["O", 0.4821, 0.0451, 0.6561], ["O", 0.9785, 0.0098, 0.962], ["O", 0.0227, 0.5329, 0.9592], ["O", 0.5102, 0.2427, 0.7054], ["O", 0.3399, 0.3244, 0.7381], ["O", 0.5838, 0.5534, 0.7606], ["Ta", 0.3369, 0.9868, 0.9349], ["Ta", 0.532, 0.38, 0.8527], ["O", 0.7097, 0.3909, 0.8573], ["O", 0.6803, 0.8326, 0.9593], ["O", 0.1821, 0.9869, 0.7139], ["O", 0.815, 0.8307, 0.8549], ["Ta", 0.6937, 0.1884, 0.9364], ["La", 0.5567, 0.6359, 0.9215], ["La", 0.2736, 0.654, 0.8642], ["O", 0.6969, 0.0204, 0.9144], ["O", 0.0678, 0.2608, 0.7933], ["O", 0.5978, 0.5804, 0.7025], ["O", 0.1295, 0.0709, 0.863], ["Ta", 0.8818, 0.4368, 0.8756], ["O", 0.7975, 0.8267, 0.9106], ["O", 0.4807, 0.4245, 0.8878], ["O", 0.2766, 0.4901, 0.9072], ["Ta", 0.1916, 0.8305, 0.7318], ["O", 0.8465, 0.5641, 0.9026], ["O", 0.6373, 0.0827, 0.7123], ["O", 0.6596, 0.8089, 0.6593], ["O", 0.934, 0.2141, 0.7381], ["O", 0.7142, 0.7804, 0.7909], ["O", 0.5378, 0.1205, 0.9094]]}, "definitions": "The barrier for holes is the channel's valence edge less the insulator's, and that for electrons is the insulator's conduction edge less the channel's. By our own rule, the glass's valence edge passes over one filled level for every 20 anions, which in oxides usually puts it 0.2 to 0.7 eV under the highest, and with nitrogen can put it further. Its conduction edge passes over up to as many empty levels that are spread over fewer than ten atoms.", "run_times": ["r²SCAN and HSE06 on the channel's crystal (4 atoms): 11 s on 16 vCPUs (Intel Xeon).", "melt, quench and vibrations of the glass with PET-MAD, 6 runs (99 atoms): 1,501 to 2,446 s each on 4 vCPUs (AMD EPYC).", "r²SCAN relaxation of the glass in the DFT code, 6 runs (99 atoms): 170 to 598 s each on 16 vCPUs (AMD EPYC, Intel Xeon).", "levels of the glass in the DFT code, once with HSE06 and twice with dielectric-dependent PBE0, 6 runs (99 atoms): 294 to 474 s each on 16 vCPUs (AMD EPYC, Intel Xeon).", "melt and quench of the insulator on the channel with PET-MAD, 10 runs (276 atoms): 881 to 4,053 s each on 16 vCPUs (AMD EPYC, Intel Xeon).", "r²SCAN relaxation of the stack in the DFT code, 10 runs (366 atoms): 393 to 1,112 s each on 16 vCPUs (AMD EPYC, Intel Xeon)."]}